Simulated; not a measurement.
{"formula": "MgCdTe2", "space_group": "P3m1", "property": "dielectric response", "method": {"name": "r²SCAN perturbation theory for the field, and r²SCAN+rVV10 finite displacements for the vibrations, at 0 K", "program": "dft", "known_error": "In our tests against measurements, in r²SCAN, electronic permittivities of main-group and closed-shell compounds were typically 4% too high (65 crystals)."}, "notes": ["The indices and the reflectance, at normal incidence, hold well below the gap and above the vibrations, and the polarisability is by Clausius and Mossotti's relation. A single permittivity is a mean over directions, and the single index and the reflectance follow from the mean electronic permittivity. The principal indices are listed lowest first, and the birefringence is their spread.", "Tensors have x along a and y in the plane of a and b, and a Born tensor is that of the atom at its site's listed position, with a row for each direction of the field. An element's sites are numbered in the structure's order.", "The listed frequencies are harmonic, at Γ and transverse, with each degenerate set given once. Stability away from Γ wasn't calculated.", "The values leave out spin–orbit coupling.", "The remaining notes are on the crystal's structure and ground state.", "The gap in r²SCAN+rVV10 is typically 20 to 30% too narrow, by our tests.", "With spin–orbit coupling a gap in r²SCAN+rVV10 is usually too narrow, so it needn't be nearer the real one than the gap without."], "caution": "Some of these results are doubtful; see the notes after them.", "values": {"static_permittivity": null, "electronic_permittivity": 7.72, "ionic_permittivity": null, "refractive_index": 2.78, "principal_refractive_indices": [2.729, 2.729, 2.875], "birefringence": 0.147, "reflectance_below_the_gap": 0.222, "electronic_polarisability_Å3_per_formula_unit": 20.4, "static_permittivity_tensor": null, "electronic_permittivity_tensor": [[7.45, 0, 0], [0, 7.45, 0], [0, 0, 8.27]], "born_charges_e": [{"site": "Mg", "mean": 2.62, "tensor": [[2.76, 0, 0], [0, 2.76, 0], [0, 0, 2.34]]}, {"site": "Cd", "mean": 2.36, "tensor": [[2.26, 0, 0], [0, 2.26, 0], [0, 0, 2.57]]}, {"site": "Te1", "mean": -2.05, "tensor": [[-1.82, 0, 0], [0, -1.82, 0], [0, 0, -2.51]]}, {"site": "Te2", "mean": -2.93, "tensor": [[-3.2, 0, 0], [0, -3.2, 0], [0, 0, -2.4]]}], "infrared_active_frequencies_cm-1": [21, 103, 104, 165, 203, 221], "permittivity_that_each_adds": null, "other_optical_frequencies_cm-1": [], "highest_polar_longitudinal_frequency_cm-1": 260}, "structure": {"cell": {"a": 4.405, "c": 7.344}, "sites": [["Mg", "1a", 0, 0, 0], ["Cd", "1b", "1/3", "2/3", 0.4666], ["Te", "1b", "1/3", "2/3", 0.841], ["Te", "1c", "2/3", "1/3", 0.2866]], "relaxed_in": "r²SCAN+rVV10", "starting_structure": "a calculated one from the Alexandria database"}, "ground_state": {"method": "r²SCAN+rVV10", "program": "dft", "energy_above_hull_meV_per_atom": 77, "magnetic_order": "none"}, "notes_on_the_results": {"notes": ["The static permittivity is too unsure to count as a result. It rests on a polar vibration so soft, at 21 cm⁻¹, that a small error in the forces would change it by more than a fifth. As calculated, the static permittivity would be 35.0 in the plane of a and b and 15.4 along c, with a mean of 28.4. The polar vibrations' mean frequency, weighted by what each adds and taken over inverse squares, is only roughly 26 cm⁻¹.", "The lowest optical vibration's kinetic energy is 74% Te, 14% Cd and 12% Mg, and the highest one's 81% Mg and 19% Te.", "In this method a strain lowers the structure's energy, so it is mechanically unstable, and these values are for it undistorted.", "The remaining notes are on the crystal's structure and ground state.", "Another structure of this formula, one from the Materials Project in space group R3m, lies 75 meV per atom below the crystal."]}, "run_times": {"this_property": ["r²SCAN+rVV10 finite-difference Γ-point phonons with their ground state (4 atoms, 144 k-points): 17 s on 16 vCPUs (AMD EPYC).", "r²SCAN DFPT permittivity and Born charges with their ground state (4 atoms, 144 k-points, 405-point k-mesh for the density and further k-points of its own for the field's response): 74 s on 4 vCPUs (Intel Xeon).", "Together these used 9.5 vCPU-minutes."]}}